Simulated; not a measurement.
{"formula": "Y2MoO6", "space_group": "I4_1/acd", "property": "effective masses", "method": {"name": "r²SCAN without spin–orbit coupling or phonons, as the bare bands' conductivity masses, averaged over each edge's carriers at 300 K", "program": "The DFT code and BoltzTraP2 26.3.1"}, "notes": ["A carrier's mass is the harmonic mean over directions.", "The distance to the next band is the least at one k-point, among the states within 0.1 eV of the edge.", "Values are capped at 50 mₑ. A heavier mass is only rough, and the interpolation's noise can make it far too light.", "Coordinates of k are in the reciprocal axes of the conventional cell.", "The remaining notes are on the crystal's structure and ground state.", "The gap in r²SCAN is typically 20 to 30% too narrow, by our tests."], "caution": "Some of these results are doubtful; see the notes after them.", "structure": {"origin_choice": 2, "cell": {"a": 5.474, "c": 30.93}, "sites": [["Y", "16d", 0, 0.25, 0.0366], ["Mo", "8a", 0, 0.25, 0.375], ["O", "16e", 0.2424, 0, 0.25], ["O", "32g", 0.1738, 0.0716, 0.8377]], "relaxed_in": "r²SCAN", "starting_structure": "a guess, made by putting other elements into another crystal's structure, and relaxing or resizing it with learned potentials"}, "values": {"electron_mass_mₑ": 4.5, "electron_masses_by_direction_mₑ": {"in the ab plane": 3.1, "along c": 46}, "electron_density_of_states_mass_mₑ": 5.2, "effective_density_of_conduction_states_at_300_K_per_cm3": 3e+20, "conduction_bottom_at": "Γ", "distance_to_the_next_conduction_band_eV": 0.0, "hole_mass_mₑ": 2.0, "hole_masses_by_direction_mₑ": {"in the ab plane": 1.3, "along c": "over 50"}, "hole_density_of_states_mass_mₑ": 8.9, "effective_density_of_valence_states_at_300_K_per_cm3": 6.6e+20, "valence_top_at": "zone-boundary point k = (0.5, 0, 0.5)", "distance_to_the_next_valence_band_eV": 0.0}, "ground_state": {"method": "r²SCAN", "program": "dft", "energy_above_hull_meV_per_atom": 18, "magnetic_order": "none"}, "notes_on_the_results": {"notes": ["Holes, whose edge lies at the zone-boundary point k = (0.5, 0, 0.5): 1.31 mₑ in the ab plane and 460 along c, with a harmonic mean of 1.96. Their density-of-states mass, with all bands and valleys, is 8.88 mₑ. Two bands meet at the edge.", "The remaining notes are on the crystal's structure and ground state.", "The crystal lies 18 meV per atom above another structure of this formula, a measured one (COD 1533443) in space group C2/c."], "on_the_method": {"known_error": "We have no test on bands as narrow as its electrons', whose masses depend strongly on the functional, and whose real carriers often hop as small polarons, while in our tests the holes' masses of nine semiconductors were 13% off HSE06's."}}, "run_times": {"this_property": ["r²SCAN single point with band energies, 5 runs (36 atoms, 25 k-points): from 11 s (bands at 21 k-points) to 69 s (bands at 320 k-points) on 16 vCPUs (AMD EPYC), summing to 3.5 min.", "r²SCAN single point with band energies (36 atoms, 25 k-points, bands at 2 k-points): 12 s on 4 vCPUs (AMD EPYC).", "BoltzTraP2, band interpolation and Boltzmann transport (36 atoms, 18 bands, 334 irreducible k-points): 6 s on 4 vCPUs (Intel Xeon).", "Together these used 58 vCPU-minutes."]}}